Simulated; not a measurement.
{"formula": "CdTe", "space_group": "P6_3/m", "property": "Bader charges", "method": {"name": "r²SCAN+rVV10, with Bader's analysis of the density", "program": "our DFT code", "known_error": "In our tests on over 100 crystals, our DFT code's and VASP's mean charges of an element differed by 0.01 e in the median, and by about 0.3 e at most, in perchlorates, where our DFT code's match a calculation with all the electrons."}, "notes": ["A Bader charge is not an oxidation state: in a salt it's usually smaller, and in an alloy it also counts how the atoms share the space.", "Our own script averages the atoms' charges, and gives any maximum of the density on a bond between two like atoms of a non-metal or metalloid to those atoms.", "The values leave out spin–orbit coupling.", "The remaining notes are on the crystal's structure and ground state.", "The gap in r²SCAN+rVV10 is typically 20 to 30% too narrow, by our tests.", "With spin–orbit coupling a gap in r²SCAN+rVV10 is usually too narrow, so it needn't be nearer the real one than the gap without."], "values": {"mean_charges_e": {"Cd": 0.63, "Te": -0.63}, "mean_basin_volumes_Å3": {"Cd": 24.9, "Te": 47.0}}, "structure": {"cell": {"a": 11.182, "c": 4.702}, "sites": [["Cd", "6h", 0.075, 0.4188, 0.25], ["Te", "6h", 0.0884, 0.6834, 0.25]], "relaxed_in": "r²SCAN+rVV10", "starting_structure": "a calculated one from the Alexandria database"}, "ground_state": {"method": "r²SCAN+rVV10", "program": "our DFT code", "energy_above_hull_meV_per_atom": 138, "magnetic_order": "none"}, "notes_on_the_results": {"notes": ["The basins leave out 15% of the cell, where the density is under 0.001 electrons per bohr³.", "The remaining notes are on the crystal's structure and ground state.", "The crystal lies 138 meV per atom above another structure of this formula, a measured one (COD 9008840) in space group F-43m."]}, "run_times": {"this_property": ["Our DFT code, r²SCAN+rVV10 single point with Bader charges (12 atoms, 128 k-points): 53 s on 4 vCPUs (Intel Xeon)."]}}